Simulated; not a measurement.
{"series": "Binding of C₂H₈N₂, to give M(III) with 3 × ethylenediamine, at a net charge of +3", "what_changes": "the element M", "about": "These values are gathered from the members' own records, and the series may have further members that aren't given here. A pair of members is compared in the methods that have both. The methods disagree on it if two put it in opposite orders, each by more than any stated margin, and it's otherwise too close to tell if one is within that margin. Signs are counted likewise. A percentage is null where the mean size is within the margin. Agreement between methods doesn't show that they're right.", "quantities": [{"quantity": "log₁₀ K of binding, with 12 outer waters", "methods_and_checks": ["Single points in def2-TZVPD and SMD water, with any CCSD(T) in a local approximation (DLPNO) and near its basis limit, on B3LYP-D4's structures and vibrations of the lowest forms that a learned potential proposed, at 25 °C. Any CCSD(T) has ωB97M-V's outer waters. All methods share their arrangements, which scatter by about 6 kJ/mol a solute, so small differences between members may be chance. Against 553 binding constants that were measured, or follow from measured constants, ωB97M-V's values with 12 outer waters were 2.5 powers of ten off on average (50% of their mean size), with a mean error of +1.8. The other methods' average misses were: PBE0-D3(BJ) 3.3, r²SCAN-D4 2.9, CCSD(T) 2.5 (on 131). Between like-charged cases that differ only in the ion or the ligand, the 2741 changes were off by 67% of their measured mean size, and 92% of the 1754 of a power of ten or more had the right sign. Within one oxidation state, the 2708 changes were off by 67% of their measured mean size, and 92% of the 1736 of a power of ten or more had the right sign. The check of ωB97M-V, whose marks were 2 powers of ten, 50% and 85%, was missed."], "members": [{"member": "Fe", "note": "[Fe(C₂H₈N₂)₂(H₂O)₂]³⁺ + C₂H₈N₂ ⇌ [Fe(C₂H₈N₂)₃]³⁺ + 2 H₂O. Its record lists a doubt.", "ωB97M-V": 12.6, "PBE0-D3(BJ)": 12.6, "r²SCAN-D4": 10.6}, {"member": "Ga", "note": "[Ga(C₂H₈N₂)₂(H₂O)₂]³⁺ + C₂H₈N₂ ⇌ [Ga(C₂H₈N₂)₃]³⁺ + 2 H₂O. Its record lists a doubt.", "ωB97M-V": 9.3, "PBE0-D3(BJ)": 8.9, "r²SCAN-D4": 6.4}, {"member": "Ru", "note": "[Ru(C₂H₈N₂)₂(H₂O)₂]³⁺ + C₂H₈N₂ ⇌ [Ru(C₂H₈N₂)₃]³⁺ + 2 H₂O. Its record lists a doubt.", "ωB97M-V": 15.2, "PBE0-D3(BJ)": 16.3, "r²SCAN-D4": 13.4}, {"member": "In", "note": "[In(C₂H₈N₂)₂(H₂O)₂]³⁺ + C₂H₈N₂ ⇌ [In(C₂H₈N₂)₃]³⁺ + 2 H₂O. Its record lists a doubt.", "ωB97M-V": 6.0, "PBE0-D3(BJ)": 7.3, "r²SCAN-D4": 4.8}], "agreement": {"margin": 0.5, "all methods": {"on_each_member's_sign": {"agree": 4, "disagree": 0}, "on_each_pair's_order": {"agree": 6, "disagree": 0}}, "PBE0-D3(BJ) against ωB97M-V": {"on_each_member's_sign": {"agree": 4, "disagree": 0}, "on_each_pair's_order": {"agree": 6, "disagree": 0}, "mean_difference": 0.5, "mean_absolute_difference_as_percent_of_the_mean_size": 6.5, "mean_absolute_difference_in_changes_between_members_as_percent_of_their_mean_size": 20.1}, "r²SCAN-D4 against ωB97M-V": {"on_each_member's_sign": {"agree": 4, "disagree": 0}, "on_each_pair's_order": {"agree": 6, "disagree": 0}, "mean_difference": -1.97, "mean_absolute_difference_as_percent_of_the_mean_size": 18.3, "mean_absolute_difference_in_changes_between_members_as_percent_of_their_mean_size": 17.2}}}, {"quantity": "log₁₀ K of binding, with no outer waters", "methods_and_checks": ["Single points in def2-TZVPD and SMD water, with any CCSD(T) in a local approximation (DLPNO) and near its basis limit, on B3LYP-D4's structures and vibrations of the lowest forms that a learned potential proposed, at 25 °C. Each species' form was chosen by ωB97M-V, allowing for outer waters, and so needn't be its lowest without them, or in another method. Against 553 binding constants that were measured, or follow from measured constants, ωB97M-V's values with no outer waters were 9.3 powers of ten off on average (185% of their mean size), with a mean error of +9.3. The other methods' average misses were: PBE0-D3(BJ) 10.0, r²SCAN-D4 10.1, LC-ωPBE-D3(BJ) 10.4, CCSD(T) 9.1 (on 188). Between like-charged cases that differ only in the ion or the ligand, the 2741 changes were off by 121% of their measured mean size, and 93% of the 1754 of a power of ten or more had the right sign. Within one oxidation state, the 2708 changes were off by 120% of their measured mean size, and 93% of the 1736 of a power of ten or more had the right sign. The check of ωB97M-V, whose marks were 2 powers of ten, 50% and 85%, was missed."], "members": [{"member": "Fe", "note": "[Fe(C₂H₈N₂)₂(H₂O)₂]³⁺ + C₂H₈N₂ ⇌ [Fe(C₂H₈N₂)₃]³⁺ + 2 H₂O. Its record lists a doubt.", "ωB97M-V": 19.0, "PBE0-D3(BJ)": 20.5, "r²SCAN-D4": 19.2, "LC-ωPBE-D3(BJ)": 22.1}, {"member": "Ga", "note": "[Ga(C₂H₈N₂)₂(H₂O)₂]³⁺ + C₂H₈N₂ ⇌ [Ga(C₂H₈N₂)₃]³⁺ + 2 H₂O. Its record lists a doubt.", "ωB97M-V": 14.3, "PBE0-D3(BJ)": 15.8, "r²SCAN-D4": 14.1, "LC-ωPBE-D3(BJ)": 17.0}, {"member": "Ru", "note": "[Ru(C₂H₈N₂)₂(H₂O)₂]³⁺ + C₂H₈N₂ ⇌ [Ru(C₂H₈N₂)₃]³⁺ + 2 H₂O. Its record lists a doubt.", "ωB97M-V": 20.1, "PBE0-D3(BJ)": 21.8, "r²SCAN-D4": 20.0, "LC-ωPBE-D3(BJ)": 22.6}, {"member": "In", "note": "[In(C₂H₈N₂)₂(H₂O)₂]³⁺ + C₂H₈N₂ ⇌ [In(C₂H₈N₂)₃]³⁺ + 2 H₂O. Its record lists a doubt.", "ωB97M-V": 12.8, "PBE0-D3(BJ)": 14.1, "r²SCAN-D4": 12.5, "LC-ωPBE-D3(BJ)": 15.2}], "agreement": {"margin": 0.5, "all methods": {"on_each_member's_sign": {"agree": 4, "disagree": 0}, "on_each_pair's_order": {"agree": 5, "disagree": 0, "too_close_to_tell": 1}}, "PBE0-D3(BJ) against ωB97M-V": {"on_each_member's_sign": {"agree": 4, "disagree": 0}, "on_each_pair's_order": {"agree": 6, "disagree": 0}, "mean_difference": 1.5, "mean_absolute_difference_as_percent_of_the_mean_size": 9.1, "mean_absolute_difference_in_changes_between_members_as_percent_of_their_mean_size": 4.5}, "r²SCAN-D4 against ωB97M-V": {"on_each_member's_sign": {"agree": 4, "disagree": 0}, "on_each_pair's_order": {"agree": 6, "disagree": 0}, "mean_difference": -0.1, "mean_absolute_difference_as_percent_of_the_mean_size": 1.2, "mean_absolute_difference_in_changes_between_members_as_percent_of_their_mean_size": 6.0}, "LC-ωPBE-D3(BJ) against ωB97M-V": {"on_each_member's_sign": {"agree": 4, "disagree": 0}, "on_each_pair's_order": {"agree": 5, "disagree": 0, "too_close_to_tell": 1}, "mean_difference": 2.67, "mean_absolute_difference_as_percent_of_the_mean_size": 16.2, "mean_absolute_difference_in_changes_between_members_as_percent_of_their_mean_size": 8.6}}}, {"quantity": "the product's shortest bond from the centre to that ligand, in Å", "methods_and_checks": ["B3LYP-D4 in C-PCM water, with no outer waters. Each species' form was chosen by ωB97M-V, allowing for outer waters, and so needn't be its lowest without them, or in another method."], "members": [{"member": "Fe", "note": "In [Fe(C₂H₈N₂)₃]³⁺.", "B3LYP-D4": 2.011}, {"member": "Ga", "note": "In [Ga(C₂H₈N₂)₃]³⁺.", "B3LYP-D4": 2.105}, {"member": "Ru", "note": "In [Ru(C₂H₈N₂)₃]³⁺.", "B3LYP-D4": 2.119}, {"member": "In", "note": "In [In(C₂H₈N₂)₃]³⁺.", "B3LYP-D4": 2.294}]}]}